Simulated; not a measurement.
{"formula": "MgZr6Zn5", "space_group": "Immm", "property": "orbital make-up of the electronic states", "method": {"name": "r²SCAN, with Löwdin's projections of the states", "program": "our DFT code", "known_error": "In our tests on 61 crystals, our DFT code and VASP agreed within 0.05 eV on a centre and 1 point on a share nine times in ten, but another choice of orbitals often changes a share by 10 to 60% of itself, and typically moves a centre by 0.1 eV, or by 0.3 for an early metal's d and 0.7 for a metal's p."}, "notes": ["Our DFT code projects the states on free atoms' orbitals, made orthogonal by Löwdin's method, and our own script averages over energy, so counts and shares are approximate.", "A shell's centre is the mean energy of the middle 80% of its filled states, over all its element's atoms, and its marks are the means around their 10% and 90% points. Its count includes its share of the bonds, so a formally empty shell has one too.", "In our tests against measurement (in arXiv:1505.05245 and arXiv:2007.11150), r²SCAN put the d states of Zn and Cd 1.6 to 3.2 eV too high.", "Energies are from the Fermi level, and states are counted down to −17 eV. A shell may have gaps between its marks, so its centre is a mean and needn't be a level. Weight in a distant band can pull a mark far out, and the centre too.", "Densities of states are of both spins, and are converged to about 5%, except beside narrow peaks and in dips. Those at the Fermi level are averaged over about 0.1 eV, so beside a steep edge they take in its tail.", "The rest of the states lies in shells that aren't named, such as most elements' outer s, or in no orbital, as between the atoms. Most metals' empty p shells aren't projected on, so their neighbours' counts and shares take in part of that weight."], "structure": {"cell": {"a": 4.73, "b": 6.727, "c": 14.216}, "sites": [["Mg", "2a", 0, 0, 0], ["Zr", "4h", 0, 0.2394, 0.5], ["Zr", "8l", 0, 0.2546, 0.1707], ["Zn", "2d", 0.5, 0, 0.5], ["Zn", "4i", 0, 0, 0.333], ["Zn", "4j", 0.5, 0, 0.1584]], "relaxed_in": "r²SCAN", "starting_structure": "a calculated one from the Alexandria database"}, "values": {"filled_shells": {"Zr 4d": {"electrons_per_atom": 3.5, "centre_eV": -1.61, "lower_mark_eV": -4.6, "upper_mark_eV": -0.4}, "Zn 3d": {"electrons_per_atom": 9.9, "centre_eV": -7.21, "lower_mark_eV": -7.4, "upper_mark_eV": -7.1}}, "states_at_the_fermi_level_per_eV_per_atom": 0.22, "mean_states_per_eV_per_atom_in_ranges_from_the_fermi_level": {"−1.5 to 0 eV": 0.8, "−0.3 to 0 eV": 0.46, "0 to 0.3 eV": 0.25, "0 to 1.5 eV": 0.7}, "shares_at_the_fermi_level_percent": {"Zr 4d": 74, "Zn 3d": 1, "the rest": 25}, "states_at_the_fermi_level_per_eV_per_atom_of_its_element": {"Zr 4d": 0.32, "Zn 3d": 0.005}}, "ground_state": {"method": "r²SCAN", "program": "our DFT code", "energy_above_hull_meV_per_atom": 28, "magnetic_order": "none"}, "notes_on_the_results": {"notes": ["Within 1.5 eV of the Fermi level the density of states, per eV and atom and averaged over about 0.1 eV, is highest (1.24) at −0.55 eV. It stays above half of that from −1.13 to −0.23 eV. Within 1.5 eV of the Fermi level it is lowest (0.18) at +0.10 eV."]}, "run_times": {"this_property": ["Our DFT code, r²SCAN single point with density of states (12 atoms, 8×8×8 k-mesh, 15×15×15 k-mesh for the density of states): 54 s on 16 vCPUs (AMD EPYC)."]}}